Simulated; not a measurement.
{"formula": "Ag15InAl4", "space_group": "P4/mmm", "property": "orbital make-up of the electronic states", "method": {"name": "r²SCAN, with Löwdin's projections of the states", "program": "our DFT code", "known_error": "In our tests on 61 crystals, our DFT code and VASP agreed within 0.05 eV on a centre and 1 point on a share nine times in ten, but another choice of orbitals often changes a share by 10 to 60% of itself, and typically moves a centre by 0.1 eV, or by 0.3 for an early metal's d and 0.7 for a metal's p."}, "notes": ["Our DFT code projects the states on free atoms' orbitals, made orthogonal by Löwdin's method, and our own script averages over energy, so counts and shares are approximate.", "A shell's centre is the mean energy of the middle 80% of its filled states, over all its element's atoms, and its marks are the means around their 10% and 90% points. Its count includes its share of the bonds, so a formally empty shell has one too.", "Energies are from the Fermi level, and states are counted down to −12 eV, or −17 for In 5s, In 5p and Al 3p. A shell may have gaps between its marks, so its centre is a mean and needn't be a level. Weight in a distant band can pull a mark far out, and the centre too.", "Densities of states are of both spins, and are converged to about 5%, except beside narrow peaks and in dips. Those at the Fermi level are averaged over about 0.1 eV, so beside a steep edge they take in its tail.", "The rest of the states lies in shells that aren't named, such as most elements' outer s, or in no orbital, as between the atoms. Most metals' empty p shells aren't projected on, so their neighbours' counts and shares take in part of that weight.", "These states are calculated without spin–orbit coupling, which would split In 5p."], "values": {"filled_shells": {"Ag 4d": {"electrons_per_atom": 9.8, "centre_eV": -5.26, "lower_mark_eV": -6.5, "upper_mark_eV": -3.9}, "In 5s": {"electrons_per_atom": 1.4, "centre_eV": -6.07, "lower_mark_eV": -8.6, "upper_mark_eV": -1.5}, "In 5p": {"electrons_per_atom": 2.6, "centre_eV": -3.41, "lower_mark_eV": -6.7, "upper_mark_eV": -0.5}, "Al 3p": {"electrons_per_atom": 2.6, "centre_eV": -3.49, "lower_mark_eV": -6.8, "upper_mark_eV": -0.5}}, "states_at_the_fermi_level_per_eV_per_atom": 0.28, "mean_states_per_eV_per_atom_in_ranges_from_the_fermi_level": {"−1.5 to 0 eV": 0.3, "−0.3 to 0 eV": 0.27, "0 to 0.3 eV": 0.28, "0 to 1.5 eV": 0.26}, "shares_at_the_fermi_level_percent": {"Al 3p": 41, "Ag 4d": 13, "In 5p": 10, "In 5s": 2, "the rest": 35}, "states_at_the_fermi_level_per_eV_per_atom_of_its_element": {"Ag 4d": 0.049, "In 5s": 0.086, "In 5p": 0.54, "Al 3p": 0.57}}, "structure": {"cell": {"a": 4.072, "c": 20.491}, "sites": [["Ag", "1a", 0, 0, 0], ["Ag", "2e", 0, 0.5, 0.5], ["Ag", "2g", 0, 0, 0.205], ["Ag", "2g", 0, 0, 0.4016], ["Ag", "4i", 0, 0.5, 0.1068], ["Ag", "4i", 0, 0.5, 0.3034], ["In", "1c", 0.5, 0.5, 0], ["Al", "2h", 0.5, 0.5, 0.2048], ["Al", "2h", 0.5, 0.5, 0.4019]], "relaxed_in": "r²SCAN", "starting_structure": "a calculated one from the Alexandria database"}, "ground_state": {"method": "r²SCAN", "program": "our DFT code", "energy_above_hull_meV_per_atom": 40, "magnetic_order": "none"}, "notes_on_the_results": {"notes": ["Within 1.5 eV of the Fermi level the density of states, per eV and atom and averaged over about 0.1 eV, is highest (0.33) at −1.40 eV. Within 1.5 eV of the Fermi level it is lowest (0.23) at +1.25 eV."]}, "run_times": {"this_property": ["Our DFT code, r²SCAN single point with density of states (20 atoms, 243 k-points, 1,024-point k-mesh for the density of states): 85 s on 16 vCPUs (Intel Xeon)."]}}